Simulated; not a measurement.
{"formula": "Cs5CuP2", "space_group": "P6_3/mmc", "property": "effective masses", "method": {"name": "r²SCAN+rVV10 without spin–orbit coupling or phonons, as the bare bands' conductivity masses, averaged over each edge's carriers at 300 K", "program": "The DFT code and BoltzTraP2 26.3.1"}, "notes": ["A carrier's mass is the harmonic mean over directions.", "The distance to the next band is the least at one k-point, among the states within 0.1 eV of the edge."], "caution": "Some of these results are doubtful; see the notes after them.", "structure": {"cell": {"a": 6.096, "c": 19.053}, "sites": [["Cs", "2c", "1/3", "2/3", 0.25], ["Cs", "4e", 0, 0, 0.1476], ["Cs", "4f", "1/3", "2/3", 0.0496], ["Cu", "2d", "1/3", "2/3", 0.75], ["P", "4f", "1/3", "2/3", 0.6336]], "relaxed_in": "r²SCAN+rVV10", "starting_structure": "a calculated one, made by putting other elements into a structure from the Materials Project or the Crystallography Open Database and relaxing it with the learned potential PET-OMat"}, "values": {"electron_mass_mₑ": 0.4, "electron_masses_by_direction_mₑ": {"in the ab plane": 0.46, "along c": 0.32}, "electron_density_of_states_mass_mₑ": 0.39, "effective_density_of_conduction_states_at_300_K_per_cm3": 6.2e+18, "conduction_bottom_at": "Γ", "distance_to_the_next_conduction_band_eV": 0.46, "hole_mass_mₑ": 1.8, "hole_masses_by_direction_mₑ": {"in the ab plane": 2.4, "along c": 1.3}, "hole_density_of_states_mass_mₑ": 3.7, "effective_density_of_valence_states_at_300_K_per_cm3": 1.8e+20, "valence_top_at": "M", "distance_to_the_next_valence_band_eV": 0.0}, "ground_state": {"method": "r²SCAN+rVV10", "program": "dft", "energy_above_hull_meV_per_atom": 0, "magnetic_order": "none"}, "notes_on_the_results": {"notes": ["The gap of these bands, 0.23 eV, is well under HSE06's with spin–orbit coupling, 0.76, so their edges may be other states than the real ones, or have other shapes.", "The remaining notes are on the crystal's structure and ground state.", "In r²SCAN+rVV10, a gap as narrow as this crystal's is often half the real one, or less."], "on_the_method": {"known_error": "These bands' gap is far from HSE06's, which our tests don't cover, and a light band's mass can then be off by a factor of two or more."}}, "run_times": {"this_property": ["r²SCAN+rVV10 single point with band energies, 6 runs (16 atoms, 50 k-points): from 6 s (bands at 16 k-points) to 71 s (bands at 320 k-points) on 16 vCPUs, summing to 3.6 min.", "BoltzTraP2, band interpolation and Boltzmann transport (16 atoms, 6 bands, 191 irreducible k-points): 14 s on 4 vCPUs (AMD EPYC).", "Together these used 59 vCPU-minutes."]}}